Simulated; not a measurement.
{"formula": "YAl7N8", "space_group": "Cm", "property": "point defect", "of": {"defect": "Al on N's site", "site": ["N", "2a", 0.7011, 0, 0.0124]}, "method": {"name": "DD-RSH-CAM supercell at one k-point, with the atoms held where r²SCAN left them after a search in PBEsol, and corrected for its size", "program": "VASP 6.6.1, with our DFT code for the band gap and the permittivities, and pydefect 0.10.1 for the correction", "known_error": "This sort of defect wasn't checked systematically, but donors' levels deeper than 0.1 eV were 0.4 eV from measured ones on average, and anion vacancies' 0.2 eV."}, "notes": ["The remaining notes are on the crystal's structure and ground state.", "The gap in r²SCAN is typically 20 to 30% too narrow, by our tests."], "caution": "Some of these results are doubtful; see the notes after them.", "values": {"host_band_gap_eV": 5.22, "stable_charges": null, "transition_levels": [{"charges": "+4/0", "above_valence_band_eV": null, "below_conduction_band_eV": null}, {"charges": "0/-1", "above_valence_band_eV": 3.58, "below_conduction_band_eV": 1.65}, {"charges": "-1/-2", "above_valence_band_eV": 4.06, "below_conduction_band_eV": 1.17}]}, "structure": {"cell": {"a": 10.182, "b": 6.377, "c": 7.505, "beta": 132.21}, "sites": [["Y", "2a", 0, 0, 0], ["Al", "2a", 0.0957, 0, 0.6747], ["Al", "2a", 0.5066, 0, 0.017], ["Al", "2a", 0.5782, 0, 0.6701], ["Al", "4b", 0.2526, 0.2555, 0.5069], ["Al", "4b", 0.3453, 0.2474, 0.1841], ["N", "2a", 0.219, 0, 0.0078], ["N", "2a", 0.285, 0, 0.6752], ["N", "2a", 0.7011, 0, 0.0124], ["N", "2a", 0.7467, 0, 0.6391], ["N", "4b", 0.0348, 0.2706, 0.1953], ["N", "4b", 0.4445, 0.2547, 0.5126]], "relaxed_in": "r²SCAN", "starting_structure": "an ordered model of a disordered alloy, made by putting other elements into a structure from the Materials Project or the Crystallography Open Database and relaxing it with the learned potential PET-OMat"}, "ground_state": {"method": "r²SCAN", "program": "our DFT code", "energy_above_hull_meV_per_atom": 152, "magnetic_order": "none"}, "notes_on_the_results": {"notes": ["Charges from +4 to −2 were calculated, in a supercell of 64 atoms whose images lie 9.8 Å apart. There, at one mean-value k-point, away from Γ, VASP relaxed 25 defect structures with PBEsol, and then, with r²SCAN, the best at each charge that the defect held. A relaxation stops, often at its first step in the second functional, once it is predicted to gain under 4 meV more in the first or 8 meV in the second, and that gain is counted. One that runs out of steps may have up to 50 meV left. The size correction (after Kumagai and Oba) uses a static permittivity of 8.8 to 10.2 by axis. Of three sites it is on the one that is lowest at a charge of −2, by 2.08 and 3.79 eV in PBEsol. Its other charges were started only there, and on another site its levels may differ. Of the six sites that N has, only three were calculated.", "VASP then ran DD-RSH-CAM on seven of the defect's structures and on the perfect cell, with the atoms held. Those are the states that were stable in r²SCAN or might become so, and the hybrid hasn't tested any other charge. The valence-band top is the perfect cell's highest level, moved by r²SCAN's step from its k-point to the true top, and the gap of 5.2 eV is DD-RSH-CAM's by our DFT code. DD-RSH-CAM's share of exact exchange falls from 100% at short range to 22% at long range, which is the inverse of the crystal's electronic permittivity, and is half way between at 0.3 Å.", "The study in r²SCAN has these doubts. The closed shell at a charge of +2 came out unstable beside a stable open one, from whose structure it wasn't started. So a lower form or spin of it may have been missed, and its energy and levels aren't settled. That charge may be the lowest in mid-gap, so the energy there isn't settled. A separate search, for the crystal's doping limits, found this defect lower, with a formation energy at the valence-band top of −3.16 eV at a charge of +3, −0.77 eV at +2 and 2.02 eV at +1, though perhaps on another site. So a stable charge or a level may be missing or wrong here. The hybrid ran only on its structures, so a level beside a charge of +2 isn't settled here either.", "As the Fermi level rises through the gap, the defect's charge seems to go from +4 to 0, then −1, then −2. (+4/0) isn't settled, and came out 3.17 eV above the valence-band top and 2.06 eV below the conduction-band bottom. It takes more than one electron at once (negative U), and there the charge +3 lies 0.40 eV higher, +2 lies 0.72 eV higher and +1 lies 0.04 eV higher. (0/−1) lies 3.58 eV above the valence-band top and 1.65 eV below the conduction-band bottom. (−1/−2) lies 4.06 eV above the valence-band top and 1.17 eV below the conduction-band bottom.", "Counting from the valence-band top, the study from r²SCAN's energies, in HSE06's gap of 4.5 eV, has (+4/+1) at 2.67 eV; (+1/0) at 2.67 eV; (0/−1) at 3.14 eV; (−1/−2) at 3.65 eV. That puts (+4/+1) 1.86 eV, (+1/0) 1.86 eV, (0/−1) 1.39 eV and (−1/−2) 0.88 eV below HSE06's conduction-band bottom. Not all of that study's levels are settled.", "At a charge of −2, it has 4 Al at 2.36 to 2.49 Å and 3 Y at 2.95 to 3.34 Å, where N had 4 Al at 1.96 to 2.00 Å and 1 Y at 3.11 Å, and one Al atom has moved 0.7 Å away from the defect's site. At a charge of −1, with one unpaired electron and 43% of the atoms' spin on two Al, it has 4 Al at 2.39 to 2.48 Å and 3 Y at 3.12 to 3.34 Å, where N had 4 Al at 1.96 to 2.00 Å and 1 Y at 3.11 Å, and lies 0.3 Å off the site, and one Al atom has moved 0.8 Å away from the defect's site. At a charge of 0, with two unpaired electrons, it has 4 Al at 2.44 to 2.51 Å and 3 Y at 3.21 to 3.41 Å, where N had 4 Al at 1.96 to 2.00 Å and 1 Y at 3.11 Å, and lies 0.3 Å off the site, and one Al atom has moved 0.8 Å away from the defect's site. At a charge of +4, it has 3 N at 2.03 to 2.11 Å and 1 Al at 2.38 Å, where N had 4 Al at 1.96 to 2.00 Å, and lies 1.5 Å off the site, and one Al atom has moved 1.9 Å away from the defect's site.", "No charge more positive than +4 was calculated, though it may reach one, so a level may be missing. Each charge's spin was chosen in PBEsol, at a k-point that splits degenerate levels, so a higher one may be the true one. Only the nearest neighbours are listed, so longer bonds may be left out."]}, "run_times": {"this_property": ["Our DFT code, r²SCAN DFPT permittivity and Born charges with their ground state (16 atoms, 45 k-points, 45-point k-mesh for the density and further k-points of its own for the field's response): 12 s on 16 vCPUs (AMD EPYC).", "Our DFT code, RPA@r²SCAN dielectric matrix at one q-point with its ground state (16 atoms, 3 k-points, 753 empty bands, 150 eV screening cutoff): 13 s on 16 vCPUs (AMD EPYC).", "Our DFT code, DD-RSH-CAM single point (16 atoms, 3×3×3 k-mesh): 17 s on 16 vCPUs (AMD EPYC).", "Our DFT code, DD-RSH-CAM's screened stand-in single point with band energies (16 atoms, 3×3×3 k-mesh, bands at 1 k-point): 25 s on 16 vCPUs (AMD EPYC).", "Our DFT code, r²SCAN single point (16 atoms, 45 k-points): 6 s on 4 vCPUs (AMD EPYC).", "Our DFT code, HSE06 single point with band energies (16 atoms, 3×3×3 k-mesh, bands at 1 k-point): 25 s on 16 vCPUs (AMD EPYC).", "Our DFT code, r²SCAN single point with band energies (16 atoms, 108 k-points, bands at 4 k-points): 12 s on 4 vCPUs (AMD EPYC).", "Our DFT code, r²SCAN DFPT Γ-point phonons, permittivity and Born charges with their ground state (16 atoms, 45 k-points, 45-point k-mesh for the density and further k-points of its own for the field's response): 26 s on 16 vCPUs (AMD EPYC).", "pydefect, finite-size charge corrections, 32 runs: 2 to 3 s each on 4 vCPUs (AMD EPYC), summing to 70 s.", "Its runs, timed or not, include those on the perfect crystal, and the semilocal search for the defect's structures."]}}